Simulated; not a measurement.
{"formula": "Cu3SbS4", "space_group": "I-42m", "property": "barrier to an atom's migration", "of": {"atom": "Cu", "mechanism": "interstitial", "path": "the easiest"}, "method": {"name": "r²SCAN in a supercell, on paths from nudged elastic bands in the learned potential PET-MAD", "program": "The DFT code, with UPET 0.3.1 and ASE 3.30 for the paths"}, "notes": ["The barrier is the least energy, above the lowest form of one isolated interstitial, at which the hops that were found join into an endless path. The energy to make the interstitial, its binding to other defects, and zero-point motion are left out.", "The potential's own figures, the hops' lengths, the neighbours at the saddle and the size corrections come from structures that the learned potential PET-MAD relaxed and DFT didn't. The potential was trained on r²SCAN.", "Each energy has its own size correction, for the strain between the defect and its periodic copies, which the potential finds in a cell of 320 atoms.", "An element's sites are numbered in the order in which the structure lists them.", "The search follows a limited number of forms and hops, and can miss a lower path.", "Fixed settings of the search for hops, unless a run says otherwise: BFGS relaxes the defect's forms to 0.015 eV/Å or for 150 steps, whichever comes first. Each hop is first relaxed halfway along, in up to 5 of the roomiest ways past the atoms in between. Only hops that may bear on a barrier, and a few more, get a band, by one of those ways. Another way gets one only if its middle lies below that band's top, so a lower way can be missed. A band starts with 5 to 9 images between its ends, and has springs of 1 eV/Å² and the improved tangent. FIRE moves it to 0.3 eV/Å or for 25 steps, and then, with its top image climbing and looser limits for the others, to 0.04 eV/Å or for 80 steps. A band that passes a resting place is split there. A top image that hasn't settled is then moved on its own, by BFGS. A hop is given up if its ends relax to other places, if over 0.12 eV/Å is left on its top image, or if an atom jumps over 2.2 Å between images. In a larger cell BFGS relaxes each form and saddle to 0.01 eV/Å or for 110 steps, with a saddle kept from moving along its band. Any band still running 120 minutes into the search is stopped, and so is any relaxation at 180 minutes.", "Fixed settings of DFT's correction of a hop: it takes up to 10 quasi-Newton steps, which start from the potential's force constants and move no atom over 0.2 Å. They end once the next is predicted to change the energy by under 0.02 eV, or 0.06 after the last that is allowed, and that change is added. A saddle whose first forces reach 0.15 eV/Å (rms) is also tested by a step off it, if any step is left.", "The values leave out spin–orbit coupling.", "The remaining notes are on the crystal's structure and ground state.", "r²SCAN puts Cu's and Ag's filled d levels too high, so such a compound's gap is typically 0.6 to 1.1 eV too narrow, and can close."], "caution": "Some of these results are doubtful; see the notes after them.", "structure": {"cell": {"a": 5.373, "c": 10.735}, "sites": [["Cu", "2a", 0, 0, 0], ["Cu", "4d", 0, 0.5, 0.25], ["Sb", "2b", 0, 0, 0.5], ["S", "8i", 0.2383, 0.2383, 0.1317]], "relaxed_in": "r²SCAN", "starting_structure": "a measured one from the Crystallography Open Database"}, "values": {"barrier_eV": 0.2, "path_crosses_the_crystal": "in the ab plane", "hops_calculated_in_DFT": [{"between": "form C and form C", "atoms_move_by_Å": [2.05, 2.05], "saddle_above_the_lowest_form_eV": 0.2}], "energy_above_the_lowest_form_eV": {"form B": 0.0, "form C": 0.03, "form A": 0.05}, "neighbours_of_the_atom_that_moves_farthest": {"at_the_limiting_saddle": "3 S at 2.18 to 2.42 Å and 1 Sb at 3.10 Å", "nearest_other_atom_there": "Cu at 2.39 Å", "nearest_S_there_had_they_not_moved": "1.97 to 2.46 Å"}, "size_correction_in_the_barrier_eV": 0.01, "by_the_learned_potential_alone": {"barrier_eV": 0.25, "energies_along_the_limiting_hop_without_size_correction_eV": [0.12, 0.13, 0.24, 0.26, 0.23, 0.13, 0.12], "limiting_hop_bows_by_Å": 0.5}}, "ground_state": {"method": "r²SCAN", "program": "dft", "energy_above_hull_meV_per_atom": 15, "magnetic_order": "none"}, "notes_on_the_results": {"notes": ["The supercell has 64 atoms and repeats every 10.7 Å, with the crystal's lattice held. The interstitial is neutral, since the crystal comes out as a metal. If the real one has a gap, its interstitial may be charged, and have another barrier.", "As the potential relaxes it, without DFT, the interstitial can rest in several forms. Form A is at (0.00, 0.50, 0.00), with 4 S at 2.40 Å and 2 Sb at 2.88 Å. Form B, which is 0.05 eV higher, is at (0.50, 0.50, 0.24), with 4 S at 2.33 Å and 1 Sb at 2.81 Å. Form C, which is 0.09 eV higher, is at (0.36, 0.36, 0.30), with 3 S at 2.20 to 2.30 Å and 3 Cu at 2.44 to 2.48 Å. Form D, which is 0.22 eV higher, is a pair of Cu atoms 2.38 Å apart, in place of one on a site of Cu2.", "The potential's figures are counted from its own lowest form, which it puts 0.05 eV below the one that is lowest in r²SCAN.", "For the lowest interstitial, the limiting saddle and the other forms, DFT's energy is that of a structure which the potential relaxed and DFT didn't, since DFT's forces on it were already small. The path that was followed crosses the crystal along ⟨110⟩. With other hops, which only the potential followed here and puts no higher than the limiting one, a path crosses the crystal in the ab plane.", "On the potential's interstitial and saddle, r²SCAN found forces of 0.04 eV/Å (rms), for which the change from relaxing, under 0.02 eV, was only estimated.", "Of 28 candidate hops, the potential has a finished band for 20. With no correction for the cell's size, it has the limiting hop's top at 0.26 eV. The lowest hops that this calculation left to the potential are one from form B to form C, of 1.25 Å, with its top at 0.20 eV; one from form C to form D, in which 2 atoms move together, by 1.36 and 0.99 Å, at 0.24 eV; one from form A to form D, in which 2 atoms move together, by 2.15 and 1.36 Å, at 0.28 eV.", "Joining hops into one network in all three directions takes 0.24 eV, by a calculation that rests partly on structures which only the potential relaxed.", "In the supercell the potential has 0.26 eV for the saddle that limits its own easiest path, and on the same structures, with no atom moved, a second potential, PET-OMat, has 0.14 eV."]}, "run_times": {"this_property": ["The learned potential PET-MAD, relaxations and nudged elastic bands for an interstitial's hops, then single points of the smaller cell in PET-OMat (65 atoms, at least 20 paths, minima and saddles relaxed again with 321 atoms): 22 min on 16 vCPUs (AMD EPYC).", "The learned potential PET-MAD, finite-difference Hessian to precondition DFT's steps, 4 runs (65 atoms): 38 to 42 s each on 4 vCPUs (Intel Xeon), summing to 2.6 min.", "r²SCAN single point, 4 runs (65 atoms, 75 k-points): 1.7 to 3.0 min each on 16 vCPUs (AMD EPYC), summing to 9.6 min.", "Together these used 8.6 vCPU-hours."]}}